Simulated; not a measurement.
{"formula": "LaAu6Ga4", "space_group": "P-6m2", "property": "Bader charges", "method": {"name": "r²SCAN, with Bader's analysis of the density", "program": "our DFT code", "known_error": "In our tests on over 100 crystals, our DFT code's and VASP's mean charges of an element differed by 0.01 e in the median, and by about 0.3 e at most, in perchlorates, where our DFT code's match a calculation with all the electrons."}, "notes": ["Sites are numbered by element in the order of the structure's list, and are given only where an element's atoms differ by 0.05 e or more.", "A Bader charge is not an oxidation state: in a salt it's usually smaller, and in an alloy it also counts how the atoms share the space.", "Our own script averages the atoms' charges, and gives any maximum of the density on a bond between two like atoms of a non-metal or metalloid to those atoms.", "Electrons between the atoms, as in an electride, count as an atom's unless the density has a maximum there.", "The values leave out spin–orbit coupling."], "values": {"mean_charges_e": {"La": 1.67, "Au": -0.64, "Ga": 0.54}, "charges_of_unlike_sites_e": {"Au1": -0.56, "Au2": -0.71, "Ga1": 0.67, "Ga2": 0.49}, "mean_basin_volumes_Å3": {"La": 22.1, "Au": 21.6, "Ga": 13.5}}, "structure": {"cell": {"a": 7.422, "c": 4.309}, "sites": [["La", "1a", 0, 0, 0], ["Au", "3j", 0.5359, 0.4641, 0], ["Au", "3k", 0.1972, 0.8028, 0.5], ["Ga", "1c", "1/3", "2/3", 0], ["Ga", "3k", 0.7998, 0.2002, 0.5]], "relaxed_in": "r²SCAN", "starting_structure": "a calculated one from the Alexandria database"}, "ground_state": {"method": "r²SCAN", "program": "our DFT code", "energy_above_hull_meV_per_atom": 9, "magnetic_order": "none"}, "run_times": {"this_property": ["Our DFT code, r²SCAN single point with Bader charges (11 atoms, 588 k-points): 50 s on 4 vCPUs (AMD EPYC)."]}}